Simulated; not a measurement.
{"formula": "TaRu7", "space_group": "P-6m2", "property": "surface energy and work function", "of": {"face": "(1 0 -1 1)", "terminations": ["2 Ru, with 2 Ru at 1.09 Å and TaRu at 1.62 Å beneath it as cut", "2 Ru, with TaRu at 1.04 Å beneath it as cut"]}, "method": {"name": "r²SCAN on a slab", "program": "dft", "known_error": "In our r²SCAN tests, work functions were 0.2 eV too low on average and up to 0.7 (37 faces of 16 crystals), and five elements' mean surface energies within 21% of measurement; compounds' are untested."}, "notes": ["The surface stress is rough: in our test on one face of a metal, it went from 0.8 to 1.9 N/m with the mesh and the thickness.", "The cut breaks 42.8 Ru–Ru (2.66 to 2.81 Å) and 14.3 Ta–Ru (2.71 to 2.73 Å) bonds per nm², for the two new faces together.", "The slab's two sides differ, so its energy and stress are their means, and any pair of numbers is in the order of the terminations.", "The slab is bare and stoichiometric. A learned potential (PET-OMat) chose its cut and starting positions, from which r²SCAN relaxed it, with its middle held. A reconstruction may have been missed, and no other thickness was tried.", "The values leave out spin–orbit coupling."], "values": {"mean_surface_energy_J_per_m2": 3.07, "work_function_eV": [4.51, 4.46], "mean_tensile_surface_stress_averaged_over_directions_N_per_m": 3.6, "outer_atoms_move_out_from_slab_middle_A": [{"Ru": -0.15}, {"Ru": -0.13}]}, "structure": {"cell": {"a": 5.467, "c": 4.331}, "sites": [["Ta", "1a", 0, 0, 0], ["Ru", "1d", "1/3", "2/3", 0.5], ["Ru", "3j", 0.4965, 0.5035, 0], ["Ru", "3k", 0.8284, 0.1716, 0.5]], "relaxed_in": "r²SCAN", "starting_structure": "an ordered model of a disordered alloy, made by putting other elements into a structure from the Materials Project or the Crystallography Open Database and relaxing it with the learned potential PET-OMat", "slab": {"atoms": 32, "thickness_A": 12.8, "surface_cell": {"a": 5.47, "b": 6.97, "gamma": 66.9}}}, "ground_state": {"method": "r²SCAN", "program": "dft", "energy_above_hull_meV_per_atom": 39, "magnetic_order": "none"}, "notes_on_the_results": {"notes": ["Another cut of this face gives 3.09 J/m², as the mean of its two sides."]}, "run_times": {"this_property": ["The learned potential PET-OMat, first guess at the structure, which DFT may not use (8 atoms): 11 s on 4 vCPUs (AMD EPYC).", "The learned potential PET-OMat, screening and relaxations of candidate slabs, 3 runs (at most 112 atoms): from 50 s (1 face) to 2.3 min (12 faces) on 16 vCPUs (AMD EPYC), summing to 4.1 min.", "r²SCAN relaxation in a fixed cell, 4 runs (cell with vacuum): from 21 s (24 atoms, 49 k-points, 5 steps) to 3.5 min (64 atoms, 21 k-points, 7 steps) on 16 vCPUs (AMD EPYC), summing to 5.5 min.", "r²SCAN single point, 5 runs: from 21 s (24 atoms, 100 k-points, cell with vacuum) to 3.3 min (64 atoms, 50 k-points, cell with vacuum) on 16 vCPUs (AMD EPYC), summing to 6.6 min.", "r²SCAN single point, 3 runs (8 atoms): from 30 s (1,500 k-points) to 2.2 min (2,100 k-points) on 4 vCPUs (Intel Xeon), summing to 4.7 min.", "Together these used 4.7 vCPU-hours.", "These runs were for 4 cuts of its faces together."]}}